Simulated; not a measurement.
{"formula": "Li4CoSnO6", "space_group": "C2", "property": "refractive index and optical absorption", "method": {"name": "r²SCAN+U by independent particles, moved to HSE06's gap, without excitons, local fields, phonons or spin–orbit coupling", "program": "dft", "known_error": "We have no test on magnets, and in our tests on 54 other crystals with direct gaps over 1.2 eV, it missed the refractive index measured below the gap by 3% on average."}, "notes": ["In a magnet one shift for all transitions is crude, and those within an ion's own shell, which colour many such crystals, are missing.", "The onsets share the error of HSE06's gap. In our tests on 44 magnetic insulators of 3d metals, HSE06 missed the measured gap, mostly an edge of absorption, by 0.7 eV on average, and was usually too wide.", "The remaining notes are on the crystal's structure and ground state.", "In our tests on oxides, the gap in r²SCAN with a U missed measured ones by 0.5 eV on average, and was about as often too wide as too narrow.", "r²SCAN+U can choose the wrong magnetic order, or give one to a crystal that really has none."], "structure": {"cell": {"a": 5.081, "b": 8.876, "c": 5.049, "beta": 108.68}, "sites": [["Li", "2a", 0, 0, 0], ["Li", "2a", 0, 0.3223, 0], ["Li", "2a", 0, 0.6233, 0], ["Li", "2b", 0, 0.1513, 0.5], ["Co", "2b", 0, 0.4843, 0.5], ["Sn", "2b", 0, 0.8167, 0.5], ["O", "4c", 0.2205, 0.64, 0.7307], ["O", "4c", 0.2351, 0.4801, 0.2745], ["O", "4c", 0.2307, 0.3353, 0.7285]], "relaxed_in": "r²SCAN+U (U = 2.3 eV on Co)", "starting_structure": "a calculated one from the Open Quantum Materials Database"}, "values": {"refractive_index_at_long_wavelengths": 2.14, "electronic_permittivity": 4.57, "refractive_index_at_589_nm": 2.26, "refractive_index_at_589_nm_by_polarisation": {"perpendicular to the ab plane": 2.18, "at 3° from a": 2.3, "along b": 2.31}, "birefringence_at_long_wavelengths": 0.109, "birefringence_at_589_nm": 0.135, "abbe_number": 11, "onset_of_direct_absorption_at_1_per_μm_eV": 3.33, "onset_above_band_gap_eV": 0.17, "onset_of_direct_absorption_at_10_per_μm_eV": 3.52, "direct_absorption_at_589_nm_per_μm": 0, "efficiency_of_an_ideal_solar_cell_0.5_μm_thick_by_direct_absorption_percent": 2.0}, "ground_state": {"method": "r²SCAN+U", "program": "dft", "energy_above_hull_meV_per_atom": 19, "magnetic_order": "antiferromagnetic"}, "notes_on_the_results": {"notes": ["Every transition is moved up by 1.19 eV, which makes the least direct gap 3.30 eV, as in HSE06. The band gap in HSE06 is 3.16 eV, and without phonons nothing is absorbed between the two.", "The transition across r²SCAN+U's least direct gap is weak: its Kane energy 2|p|²/m is 0.01 eV, as a mean over polarisations. The first transition at that point whose mean Kane energy is 1 eV or more lies 2.24 eV higher.", "The polarisations' onsets lie close together: their spread, from where one reaches 1 per μm to where all do, is 0.05 eV.", "Up to 10 eV, the mean ε₂, smoothed by 0.1 eV, has peaks of 5.8 at 3.9 eV, 5.3 at 4.8 eV and 2.5 at 7.6 eV.", "Sunlight (AM1.5G) offers 1.2 mA/cm² above the band gap of 3.16 eV, of which a film 500 nm thick on a mirror, with no reflection at its front, absorbs 0.8 by direct transitions. With only the radiative loss of a perfect absorber with that gap, a film's efficiency would be 2.0%."]}, "run_times": {"this_property": ["HSE06 single point with band energies (24 atoms, 32 k-points, bands at 6 k-points, spin-polarised): 2.0 min on 16 vCPUs (Intel Xeon).", "r²SCAN+U single point with independent-particle optics (24 atoms, 180 k-points, 90-point k-mesh for the optics, 145 bands, k·p interpolation between the k-points, spin-polarised): 66 s on 16 vCPUs (AMD EPYC).", "r²SCAN+U single point with independent-particle optics (24 atoms, 180 k-points, 1 k-point for the optics, 41 empty bands, spin-polarised): 2.6 min on 16 vCPUs (Intel Xeon).", "Together these used 91 vCPU-minutes."]}}